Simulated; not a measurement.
{"formula": "GdDyS2Br2", "space_group": "Pmm2", "property": "refractive index and optical absorption", "method": {"name": "r²SCAN+rVV10 by independent particles, moved to HSE06's gap, without excitons, local fields, phonons or spin–orbit coupling", "program": "our DFT code", "known_error": "We have no test on magnets or with 4f electrons held in the core, and in our tests on 54 other crystals with direct gaps over 1.2 eV, it missed the refractive index measured below the gap by 3% on average."}, "notes": ["Spin–orbit coupling, which is left out, may lower the onsets.", "The onsets share the error of HSE06's gap. In our tests on six semiconductors with 4f electrons in the core, HSE06's gap was narrower than the measured one, mostly an edge of absorption, by 0.35 eV on average and by up to 0.6.", "The remaining notes are on the crystal's structure and ground state.", "Dy is calculated as trivalent, with its 4f electrons held in the core, so their moment and levels are left out. Its PAW file is pslibrary's, regenerated with an added f projector that was set by agreement with VASP.", "The gap in r²SCAN+rVV10 is usually too narrow, but the 4f levels that are left out, above all Pr's and Tb's, can really lie inside a wide gap, and make the real one narrower still.", "r²SCAN+rVV10 can choose the wrong magnetic order, or give one to a crystal that really has none."], "caution": "The crystal's structure or ground state is in some doubt; see the notes after the results.", "structure": {"cell": {"a": 4.09, "b": 5.373, "c": 7.996}, "sites": [["Gd", "1a", 0, 0, 0], ["Dy", "1d", 0.5, 0.5, 0.2874], ["S", "1b", 0, 0.5, 0.0597], ["S", "1c", 0.5, 0, 0.2332], ["Br", "1b", 0, 0.5, 0.528], ["Br", "1c", 0.5, 0, 0.7546]], "relaxed_in": "r²SCAN+rVV10", "starting_structure": "a calculated one from the Open Quantum Materials Database"}, "values": {"refractive_index_at_long_wavelengths": 2.13, "electronic_permittivity": 4.54, "refractive_index_at_589_nm": 2.22, "refractive_index_at_589_nm_by_polarisation": {"along a": 2.24, "along b": 2.29, "along c": 2.13}, "birefringence_at_long_wavelengths": 0.118, "birefringence_at_589_nm": 0.156, "abbe_number": 17, "onset_of_direct_absorption_at_1_per_μm_eV": 3.91, "onset_above_band_gap_eV": 0.14, "onset_of_direct_absorption_at_10_per_μm_eV": 4.2, "direct_absorption_at_589_nm_per_μm": 0, "efficiency_of_an_ideal_solar_cell_0.5_μm_thick_by_direct_absorption_percent": 0.1}, "ground_state": {"method": "r²SCAN+rVV10", "program": "our DFT code", "energy_above_hull_meV_per_atom": 16, "magnetic_order_without_the_4f_moments_of_Dy": "antiferromagnetic"}, "notes_on_the_results": {"notes": ["Every transition is moved up by 0.65 eV, which makes the least direct gap 3.77 eV, as in HSE06. That is also its band gap.", "The transition across r²SCAN+rVV10's least direct gap is weak: its Kane energy 2|p|²/m is 0.03 eV, as a mean over polarisations (0.00 along a, 0.09 along b and 0.00 along c). The first transition at that point whose mean Kane energy is 1 eV or more lies 0.56 eV higher.", "Some polarisation reaches 1 per μm at 3.89 eV, and at 4.06 eV all of them do, a spread of 0.17 eV. By axis, it is first reached at 3.89 eV along a, 3.95 eV along b and 4.06 eV along c.", "Up to 11 eV, the mean ε₂, smoothed by 0.1 eV, has peaks of 5.7 at 4.9 eV, 5.8 at 6.7 eV and 6.6 at 8.4 eV.", "In a magnet one shift for all transitions is crude, and those within an ion's own shell, which colour many such crystals, are missing. Local fields would lower the index and the absorption most for light polarised perpendicular to its layers. In our tests on four layered semiconductors, that index less the one within the layers was 0.2 to 0.6 too high, so a large birefringence may be half the real one, and a small one many times too small or of the wrong sign. The 4f electrons of Dy are held in the core, so every transition from or to them is missing, and the real crystal can absorb light below these onsets. r²SCAN+rVV10 misplaces the f levels of Gd, so the transitions from or to them are unreliable.", "The remaining notes are on the crystal's structure and ground state.", "The crystal's relaxation moved far from the starting structure."]}, "run_times": {"this_property": ["Our DFT code, HSE06 single point with band energies (12 atoms, 3×3×3 k-mesh, bands at 6 k-points, spin-polarised): 3.5 min on 16 vCPUs (Intel Xeon).", "Our DFT code, r²SCAN+rVV10 single point with independent-particle optics (12 atoms, 135 k-points, 152 bands, k·p interpolation between the k-points, spin-polarised): 2.3 min on 16 vCPUs (Intel Xeon).", "Our DFT code, r²SCAN+rVV10 single point with independent-particle optics (12 atoms, 135 k-points, 1 k-point for the optics, 61 empty bands, spin-polarised): 77 s on 16 vCPUs (Intel Xeon).", "Together these used 1.9 vCPU-hours."]}}